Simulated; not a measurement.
{"formula": "Ca2PdNbO6", "space_group": "P2_1/m", "property": "lattice thermal conductivity", "of": {"temperature_K": 600}, "method": {"name": "the phonons' Boltzmann equation with three-phonon, four-phonon and isotope scattering but none by spins, and wave-like tunnelling between branches, on forces from r²SCAN", "program": "The DFT code, phono3py 4.13 and FourPhonon 1.3, with our own scripts for the force constants", "known_error": "In our test of r²SCAN near 300 K on 7 crystals with such strongly damped phonons, it was typically a factor of 1.4 from the measured value, and mostly too low. None of those was a metal or a magnet, or held hydrogen."}, "notes": ["The crystal is taken as perfectly ordered, and any mixing of its elements on one kind of site, as in a solid solution, would usually lower the conductivity, and greatly if their masses differ widely.", "The conductivity is a mean over directions, for the perfect lattice as it is at 0 K, whether or not that survives to this temperature.", "The force constants were fitted to the forces in 36 randomly displaced supercells, with Born charges found by perturbation theory with PBEsol+U, on the crystal as relaxed in that, with a U of 3.5 eV on Pd.", "The forces are those of the antiferromagnetic state that was calculated, at 0 K. Heat that the spins carry is left out, and so is their scattering of phonons. That scattering would lower the lattice's part, above all where the spins are disordered. In our test at 300 K, MnF₂, MnO and MnTe, and NiO and Fe₂O₃ with a U, came out at 0.7 to 1.4 times their measured conductivities, but Cr₂O₃ at 3.4 times.", "The strongest bonds set the cubic forces' share, which says little of a loosely held atom.", "The carriers' medians are weighted by the heat that each mode carries, and that of the free path needn't be the product of the other two. These medians follow whichever modes still carry the heat, so more scattering can raise them.", "Branches are counted from the lowest at each wavevector.", "The phonons' mesh has 315 wavevectors, and a listed mode's share of the heat is that of all its equivalent wavevectors together. The modes nearest Γ also stand for the longer waves that the mesh misses, so their shares, and those of the lowest frequencies, depend on the mesh.", "Tunnelling between branches is in the conductivity, and is left out of the shares of the heat and of the medians.", "An element's sites are numbered in the order in which the structure lists them.", "The heat capacity and the diffusivity too are the vibrations' alone.", "Wavevectors q are in the reciprocal axes of the conventional cell.", "The remaining notes are on the crystal's structure and ground state.", "r²SCAN can choose the wrong magnetic order, or give one to a crystal that really has none."], "caution": "Some of these results are doubtful; see the notes after them.", "values": {"conductivity_W_per_m_K": 2.9, "conductivity_by_axis_W_per_m_K": {"a": 2.8, "b": 3.2, "c": 2.5}, "principal_conductivities_W_per_m_K": [2.0, 3.2, 3.4], "isotopically_pure_conductivity_W_per_m_K": 2.9, "conductivity_in_100_nm_grains_W_per_m_K": 2.5, "conductivity_by_axis_within_one_100_nm_grain_W_per_m_K": {"a": 2.5, "b": 2.9, "c": 2.2}, "frequency_below_which_heat_is_carried_in_100_nm_grains_cm-1": {"50%": 85, "90%": 326}, "percent_of_heat_by_the_lowest_three_branches_in_100_nm_grains": 65, "lattice_thermal_diffusivity_mm2_per_s": 0.89, "isochoric_heat_capacity_MJ_per_m3_K": 3.22, "heat_carriers": {"median_free_path_nm": 10, "median_speed_km_per_s": 3.3, "median_lifetime_ps": 2.9, "percent_of_heat_capacity_that_carries_half_the_heat": 0.67}, "frequency_below_which_heat_is_carried_cm-1": {"50%": 76, "90%": 291}, "percent_of_heat_by_frequency_cm-1": {"0 to 50": 27, "50 to 100": 40, "100 to 150": 11, "150 to 200": 6, "200 to 250": 4, "250 to 300": 2, "300 to 350": 2, "350 to 400": 1, "400 to 450": 1, "over 450": 5}, "percent_of_heat_by_branch": {"1": 20, "2": 25, "3": 25, "4": 3, "5": 2, "6": 1, "7 to 60": 24}, "modes_that_carry_the_most_heat": [{"branch": 3, "at": "q = (1/9, 0, 0)", "equivalent_wavevectors": 2, "frequency_cm-1": 47, "speed_km_per_s": 6.9, "lifetime_ps": 10, "percent_of_heat": 3.9}, {"branch": 3, "at": "q = (0, 0, 1/7)", "equivalent_wavevectors": 2, "frequency_cm-1": 57, "speed_km_per_s": 6.7, "lifetime_ps": 7.8, "percent_of_heat": 3.7}, {"branch": 2, "at": "q = (1/9, 1/5, 0)", "equivalent_wavevectors": 4, "frequency_cm-1": 46, "speed_km_per_s": 4.0, "lifetime_ps": 9.4, "percent_of_heat": 2.6}, {"branch": 3, "at": "q = (0, 1/5, 1/7)", "equivalent_wavevectors": 4, "frequency_cm-1": 85, "speed_km_per_s": 6.5, "lifetime_ps": 3.4, "percent_of_heat": 2.5}, {"branch": 3, "at": "q = (1/9, 1/5, 0)", "equivalent_wavevectors": 4, "frequency_cm-1": 76, "speed_km_per_s": 6.5, "lifetime_ps": 3.4, "percent_of_heat": 2.4}, {"branch": 2, "at": "q = (0, 0, 1/7)", "equivalent_wavevectors": 2, "frequency_cm-1": 34, "speed_km_per_s": 3.9, "lifetime_ps": 15, "percent_of_heat": 2.3}, {"branch": 3, "at": "q = (0, 1/5, 0)", "equivalent_wavevectors": 2, "frequency_cm-1": 64, "speed_km_per_s": 7.0, "lifetime_ps": 4.2, "percent_of_heat": 2.3}, {"branch": 2, "at": "q = (0, 1/5, 0)", "equivalent_wavevectors": 2, "frequency_cm-1": 35, "speed_km_per_s": 4.0, "lifetime_ps": 12, "percent_of_heat": 2.1}], "heat_capacity_weighted_anharmonic_linewidth_percent_of_frequency": 5.1, "cubic_forces_at_classical_thermal_displacements_percent_of_harmonic": 23, "four_phonon_percent_of_heat_carrying_phonons_scattering": 15, "tunnelling_percent_of_conductivity": 29}, "structure": {"cell": {"a": 5.492, "b": 7.67, "c": 5.752, "beta": 93.1}, "sites": [["Ca", "2e", 0.0049, 0.25, 0.4283], ["Ca", "2e", 0.4727, 0.25, 0.9445], ["Pd", "2a", 0, 0, 0], ["Nb", "2d", 0.5, 0, 0.5], ["O", "2e", 0.6001, 0.25, 0.5348], ["O", "2e", 0.883, 0.25, 0.0388], ["O", "4f", 0.2155, 0.0501, 0.6794], ["O", "4f", 0.3079, 0.0526, 0.2059]], "relaxed_in": "r²SCAN", "starting_structure": "a calculated one from the Open Quantum Materials Database"}, "ground_state": {"method": "r²SCAN", "program": "dft", "energy_above_hull_meV_per_atom": 63, "magnetic_order": "antiferromagnetic"}, "notes_on_the_results": {"notes": ["The direction of the lowest principal value lies 37° from c.", "The conductivity would be 14% higher without four-phonon scattering, and unchanged in the relaxation-time approximation.", "Our own correction for the longest sound waves, which phono3py's mesh samples poorly, gives 11% of the conductivity.", "The grains' walls are taken to scatter every phonon. The conductivity in grains includes 0.84 W/(m K) of tunnelling, which was calculated again with the walls' scattering added to the modes' widths. The values by axis within one grain include tunnelling.", "Tunnelling isn't calculated again for the mean values without four-phonon scattering and with one isotope of each element, but is held at 0.84 W/(m K).", "By the fitted force constants, the lowest optical mode at Γ is 106 cm⁻¹, with 30% of its kinetic energy on Nb, 30% on Pd, 23% on O (15% on O4) and 18% on Ca (15% on Ca2); and the lowest mode of the waves that double the cell, at q = (0, 1/2, 0), is 75 cm⁻¹, moving the atoms mostly along a, with 30% of its kinetic energy on Pd, 26% on O, 23% on Nb and 21% on Ca (11% on Ca2 and 10% on Ca1). A mode can be low because its atoms are heavy, so these shares needn't show which atom is held most loosely.", "At 600 K its phonons are strongly damped. Heat then also shifts their frequencies, which is left out, and can change the value by a third or more.", "A separate calculation of its harmonic spectrum, by frozen waves, found no imaginary mode at its own wavevectors.", "The remaining notes are on the crystal's structure and ground state.", "Without a U, the gap in r²SCAN of a compound with moments on an open d shell can be several times too narrow."]}, "run_times": {"this_property": ["Drawing of randomly displaced supercells: 3 s on 4 vCPUs (Intel Xeon).", "r²SCAN single point, 38 runs (spin-polarised): from 1.8 min (120 atoms, 12 k-points) to 15 min (200 atoms, 16 k-points) on 16 vCPUs (Intel Xeon), summing to 4.5 h.", "r²SCAN single point, 2 runs (200 atoms, 40 k-points, spin-polarised): 12 to 13 min each on 32 vCPUs (Intel Xeon).", "PBEsol+U single point, 4 runs (40 atoms, spin-polarised): from 15 s (24 k-points) to 51 s (96 k-points) on 16 vCPUs, summing to 1.9 min.", "PBEsol+U search for the lowest filling of the orbitals (40 atoms, 6 k-points, spin-polarised, light settings): 41 s on 4 vCPUs (Intel Xeon).", "PBEsol+U relaxation (40 atoms, 40 k-points, spin-polarised, 6 steps): 51 s on 16 vCPUs (Intel Xeon).", "PBEsol+U single point with band energies, 3 runs (40 atoms, 90 k-points, spin-polarised): from 63 s (bands at 46 k-points) to 2.0 min (bands at 105 k-points) on 16 vCPUs (Intel Xeon), summing to 4.2 min.", "PBEsol+U DFPT permittivity and Born charges with their ground state (40 atoms, 90 k-points, 192-point k-mesh for the density and further k-points of its own for the field's response, spin-polarised): 15 min on 32 vCPUs (Intel Xeon).", "phono3py and FourPhonon, phonon Boltzmann transport with three-phonon scattering and randomly sampled four-phonon processes, after a fit of force constants to given forces (20 atoms, 315 three-phonon q-points): 4.9 min on 16 vCPUs (AMD EPYC).", "Together these used 97 vCPU-hours."]}}